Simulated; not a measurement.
{"film": "amorphous Al₃O₃N", "guest": "Ta", "charge": "+3", "method": "Plane-wave PAW DFT in our DFT code, at Γ, in fixed periodic cells with one added atom of the guest. Many starts were proposed by a learned potential, and r²SCAN found every structure here, with a cutoff of 330 eV, coarse grids and a held total spin. Energies are single points at those structures, with a free spin and the program's search for lower electronic states, in r²SCAN, r²SCAN+rVV10 and PBEsol at 570 eV, and in HSE06 and DD-PBE0 at 510 eV. (The cutoffs are smooth, and the program's warnings quote their upper ends, 10% higher.) Another method may prefer another site, spin or path than r²SCAN's. DD-PBE0 is PBE0 with 1/ε∞ of exact exchange, here 0.31. A full shell with a wide gap was tested for a magnetic state only in r²SCAN. There is no spin–orbit coupling, and no thermal or zero-point term. A cell's highest filled and lowest empty Kohn–Sham levels are given where they lie at the guest, shifted for its images, which can put them outside the gap.", "cells": "The film is modelled by 6 periodic cells, with no surface, which were chosen from 12 for a low energy and a wide gap. First the learned potential PET-MAD-S 1.6 quenched them from the melt at a median rate of about 60 K/ps, with springs to keep hot anions from pairing. r²SCAN, in an earlier build of our DFT code, then aged each by keeping whichever of over 100 local disturbances lowered it, and r²SCAN+rVV10 relaxed it to zero stress. This record uses 2 of them.", "check_against_measurements": "This film and charge haven't been checked. In the method's main check, which it missed, singly charged ions' barriers in SiO₂ and As₂Se₃ were about a quarter too low. Six looser comparisons were from 56% too low to 31% too high, and four disputed or doubtful measurements were missed by factors of 2 to 9.", "known_errors": "Cells' barriers scatter by a median 21% of their mean. A missed chain leaves a barrier too high, and a missed site too low. Searched twice as hard from another seed, 11 barriers under 2.8 eV moved by a mean of 7% (37% at worst). Higher ones are usually too high: 11 moved by a mean of 12% (39% at worst), mostly downwards. The RPA, at r²SCAN's structures, differed from 113 full shells' barriers by a mean of 4%, and VASP's r²SCAN from 14 barriers by 1%. In cells four times as large, 9 barriers at charge +1 moved by a mean of 1.4%, and 3 other saddles weren't found again. Real films have rarer and deeper traps, and other defects, than a few small cells do.", "film_alone": {"atoms_in_a_cell": {"Al": 48, "N": 16, "O": 48}, "density_g_per_cm3": 3.19, "r²SCAN_permittivity_at_Γ_as_a_median_of_three_cells": {"static": 8.93, "optical": 3.19}, "gap_at_Γ_eV": {"r²SCAN": 3.8, "r²SCAN+rVV10": 3.74, "PBEsol": 3.14, "HSE06": 4.7, "DD-PBE0": 5.99}}, "definitions": "A cell's barrier is the highest top on the lowest chain of hops found that takes the guest from its lowest site to a site at least 10 Å away, and counts from the lowest site. The search, in r²SCAN, pulled the guest from the low sites in many directions, ran elastic bands between some of them, converged the saddles that mattered, and relaxed to both sides of each. The other methods were run only at the first site and r²SCAN's one or two highest tops, so they can miss their own highest. It's that atom's own barrier, with no field and no other defect. The charge is the whole cell's, and the barrier has no correction for its images. The film's strain energy is that of its atoms as they stand, with the guest taken away, over the untouched film. Its lasting change compares the last site with the first, each emptied and relaxed. Two of the film's atoms count as bonded up to 0.33 Å over their covalent radii's sum, unless both are Si, Ge, B or P and they share two or more N, O or C neighbours. A bond is listed as broken or made only if their distance also changes by over 0.5 Å, and a metal's contacts with metals, Si or Ge aren't listed.", "this_charge's_mean_energy_over_the_stablest_at_mid-gap_eV": {"r²SCAN": 0.0, "HSE06": 0.0}, "mean_barrier_eV": {"r²SCAN": 4.8, "r²SCAN+rVV10": 4.83, "PBEsol": 4.38, "HSE06": 4.64, "DD-PBE0": 4.66}, "methods_spread_percent_of_r²SCAN's": 9, "methods_agree_on_the_cells'_order": true, "rates": {"about": "log₁₀ of the rate a second of such a move, from each method's mean barrier, with an assumed prefactor of 10¹³ a second, no field, and the film and the charge unchanged. An error of 0.2 eV is 1.5 powers of ten at 400 °C.", "100 °C": {"r²SCAN": -51.8, "r²SCAN+rVV10": -52.2, "PBEsol": -46.2, "HSE06": -49.7, "DD-PBE0": -49.9, "r²SCAN's_slowest_and_fastest_cells": [-59.0, -44.6]}, "400 °C": {"r²SCAN": -22.9, "r²SCAN+rVV10": -23.2, "PBEsol": -19.8, "HSE06": -21.7, "DD-PBE0": -21.9, "r²SCAN's_slowest_and_fastest_cells": [-26.9, -18.9]}}, "by_cell": {"cell 1": {"search": "10 paths that a learned potential proposed, 315 pulls and 37 bands met 286 sites and 72 converged saddles, in 23,738 force calls, of which the last 1,636 gained little or nothing.", "barrier_eV": {"r²SCAN": 5.33, "r²SCAN+rVV10": 5.35, "PBEsol": 4.7, "HSE06": 5.07, "DD-PBE0": 5.1}, "r²SCAN": {"lowest_site": {"film's_bonds_changed": {"broken": {"Al–N": 8, "Al–O": 13}, "made": {"Al–O": 13, "Al–N": 2}}, "neighbours_Å": "N 1.87, N 1.89, O 2.06, N 2.14, Al 2.83", "cell's_moment_μB": 0, "highest_filled_level": {"over_the_film's_valence_edge_eV": 0.57, "share_on_the_guest": 0.23}, "film's_strain_energy_eV": 10.94, "atoms_within_3.6_Å_of_the_guest_xyz": "N 1.30 -1.15 0.70; N -1.69 -0.80 -0.25; O 1.35 1.25 -0.92; N -0.26 1.60 1.39; Al 0.07 -1.03 -2.64; Al 2.53 -0.20 -1.28; Al 0.97 2.73 0.59; Al 0.61 -2.74 1.42; Al -2.97 -0.48 1.04; Al 1.92 -0.84 2.45; Al -2.70 -0.92 -1.79; Al -1.89 2.52 1.42; Al 1.06 2.64 -2.06; O 0.49 -1.82 3.01; O -1.60 -0.40 -3.16"}, "highest_top": {"distance_from_the_lowest_site_Å": 7.2, "film's_bonds_changed_since_then": {"broken": {"Al–O": 16, "Al–N": 2}, "made": {"Al–O": 16, "Al–N": 8}}, "neighbours_Å": "O 1.86, O 2.04, O 2.13, O 2.38, O 2.40, Al 2.71", "guest's_Bader_charge_e": 1.96, "cell's_moment_μB": 0.0, "guest's_Hirshfeld_moment_μB": 0.01, "highest_filled_level": {"over_the_film's_valence_edge_eV": 0.6, "share_on_the_guest": 0.52}, "lowest_empty_level": {"over_the_film's_valence_edge_eV": 2.04, "share_on_the_guest": 0.57}, "film's_strain_energy_eV": 8.8, "atoms_within_3.6_Å_of_the_guest_xyz": "O 1.30 0.58 -1.20; O -1.75 1.02 0.20; O 0.71 1.34 1.49; O -1.62 -1.01 -1.41; O 1.75 -1.04 1.28; Al 0.68 -2.62 0.12; Al 0.78 2.42 -1.43; Al 2.31 0.57 1.80; O -0.72 -2.64 1.23; Al -2.23 1.18 1.88; Al -1.99 2.08 -1.34; O 0.68 -2.62 -1.71; N -0.56 1.99 -2.57; O -0.08 3.31 -0.17; Al 3.10 0.59 -1.13; Al -1.11 -2.59 -2.02; N -1.91 -0.27 2.94; Al 0.60 3.17 1.45"}, "hops": [{"top_eV": 3.05, "neighbours_at_the_top_Å": "N 1.90, O 1.95, N 2.18, O 2.29, N 2.77, N 2.90", "next_site_eV": 1.96, "neighbours_there_Å": "N 1.96, N 1.97, O 2.07, N 2.17", "guest_moves_Å": 1.0, "film's_largest_move_Å": 2.0, "lesser_sites_passed": 3}, {"top_eV": 5.02, "top_is": "the highest point of a pull or a band, as no saddle converged", "neighbours_at_the_top_Å": "N 2.06, N 2.09, N 2.11, O 2.29, Al 2.45, N 2.53, O 2.66", "next_site_eV": 2.44, "neighbours_there_Å": "O 1.92, N 1.93, O 2.21, O 2.43, N 2.50, Al 2.88, O 2.91", "guest_moves_Å": 3.7, "film's_largest_move_Å": 2.5, "lesser_sites_passed": 10}, {"top_eV": 3.46, "top_is": "the highest point of a pull or a band, as no saddle converged", "neighbours_at_the_top_Å": "O 1.89, O 2.07, N 2.15, O 2.39, N 2.72, N 2.95", "next_site_eV": 1.52, "neighbours_there_Å": "N 1.95, O 1.96, O 1.98, O 2.05, O 2.61, Al 2.68, O 2.87", "guest_moves_Å": 3.3, "film's_largest_move_Å": 1.9, "lesser_sites_passed": 3}, {"top_eV": 5.33, "neighbours_at_the_top_Å": "O 1.86, O 2.04, O 2.13, O 2.38, O 2.40, Al 2.71", "next_site_eV": 3.51, "neighbours_there_Å": "O 1.94, O 2.00, O 2.05, O 2.11, O 2.28, Al 2.53", "guest_moves_Å": 1.3, "film's_largest_move_Å": 1.5, "lesser_sites_passed": 4}, {"top_eV": 5.24, "neighbours_at_the_top_Å": "O 1.89, O 1.98, O 2.00, N 2.33, O 2.70", "next_site_eV": 3.28, "neighbours_there_Å": "O 1.97, N 2.00, O 2.00, O 2.04, O 2.48, Al 2.60", "guest_moves_Å": 2.2, "film's_largest_move_Å": 1.9}, {"top_eV": 4.8, "top_is": "the highest point of a pull or a band, as no saddle converged", "neighbours_at_the_top_Å": "O 1.98, N 2.05, O 2.15, O 2.16, O 2.30, O 2.42, Al 2.64, N 2.66", "next_site_eV": 4.5, "neighbours_there_Å": "O 1.92, N 2.01, O 2.08, N 2.14, O 2.37, Al 2.58, O 2.73", "guest_moves_Å": 2.4, "film's_largest_move_Å": 1.1, "lesser_sites_passed": 1}], "film's_bonds_changed_at_the_end": {"broken": {"Al–O": 15, "Al–N": 4}, "made": {"Al–N": 8, "Al–O": 17}}, "lasting_change_in_the_film_eV": -0.4}}, "cell 2": {"search": "8 paths that a learned potential proposed, 212 pulls and 11 bands met 168 sites and 39 converged saddles, in 12,152 force calls, of which the last 5,662 gained little or nothing.", "barrier_eV": {"r²SCAN": 4.27, "r²SCAN+rVV10": 4.31, "PBEsol": 4.06, "HSE06": 4.21, "DD-PBE0": 4.23}, "r²SCAN": {"lowest_site": {"film's_bonds_changed": {"broken": {"Al–O": 7, "Al–N": 1}, "made": {"Al–O": 6}}, "neighbours_Å": "O 2.03, O 2.11, N 2.14, O 2.23, O 2.30, O 2.54", "guest's_Bader_charge_e": 2.04, "cell's_moment_μB": 2.0, "guest's_Hirshfeld_moment_μB": 1.39, "highest_filled_level": {"over_the_film's_valence_edge_eV": 1.75, "share_on_the_guest": 0.63}, "film's_strain_energy_eV": 6.29, "atoms_within_3.6_Å_of_the_guest_xyz": "O -1.85 0.76 0.32; O 1.48 0.04 1.50; N 0.51 -2.07 0.15; O 1.46 1.06 -1.31; O -0.12 2.27 0.32; O -1.60 -0.81 -1.80; Al 0.22 2.26 -1.46; Al 1.31 -1.76 1.84; O -0.31 -1.32 2.77; Al 1.75 -2.27 -1.23; Al -3.10 -0.34 -0.20; Al 1.45 1.45 2.55; Al -1.88 2.55 0.91; N -2.64 -2.03 0.47; O -0.88 1.84 -2.73; O 0.75 -2.00 -2.71; Al -1.90 -2.56 -1.42; Al -1.19 0.14 -3.29; O 3.15 -1.12 -1.07; Al -1.94 -1.96 2.26; Al 2.98 0.44 -1.91"}, "highest_top": {"distance_from_the_lowest_site_Å": 3.7, "film's_bonds_changed_since_then": {"broken": {"Al–O": 9}, "made": {"Al–O": 7, "Al–N": 1}}, "neighbours_Å": "O 1.83, O 1.92, O 2.01, O 2.29, Al 2.85", "guest's_Bader_charge_e": 1.93, "cell's_moment_μB": 2.0, "guest's_Hirshfeld_moment_μB": 1.13, "highest_filled_level": {"over_the_film's_valence_edge_eV": 0.35, "share_on_the_guest": 0.58}, "lowest_empty_level": {"over_the_film's_valence_edge_eV": 1.82, "share_on_the_guest": 0.24}, "film's_strain_energy_eV": 10.12, "atoms_within_3.6_Å_of_the_guest_xyz": "O 1.75 0.25 0.49; O -1.49 0.64 -1.03; O -1.27 -1.47 0.50; O 0.76 -2.01 -0.78; Al 0.19 -2.50 0.84; Al -0.12 2.81 0.48; Al -0.92 1.86 -2.18; O 0.84 -1.70 2.35; Al -2.75 -0.86 -1.04; Al 3.04 0.36 -0.64; O -1.55 -0.29 2.76; O -0.18 2.25 2.25; O 0.63 1.38 -2.85; Al 0.20 -2.27 -2.54; Al -2.79 -1.13 1.83; O -0.13 -0.82 -3.49"}, "hops": [{"top_eV": 1.98, "neighbours_at_the_top_Å": "O 1.95, O 2.14, O 2.16, O 2.29, O 2.42, N 2.50, O 2.89", "next_site_eV": 1.36, "neighbours_there_Å": "O 2.14, O 2.17, O 2.28, N 2.28, O 2.32, O 2.35, O 2.41", "guest_moves_Å": 1.1, "film's_largest_move_Å": 1.3, "lesser_sites_passed": 1}, {"top_eV": 2.01, "neighbours_at_the_top_Å": "O 2.02, O 2.03, O 2.08, O 2.12, O 2.19, O 2.73", "next_site_eV": 1.13, "neighbours_there_Å": "O 2.01, O 2.02, O 2.14, O 2.19, O 2.20, O 2.24", "guest_moves_Å": 1.5, "film's_largest_move_Å": 1.1, "lesser_sites_passed": 2}, {"top_eV": 4.27, "neighbours_at_the_top_Å": "O 1.83, O 1.92, O 2.01, O 2.29, Al 2.85", "next_site_eV": 1.6, "neighbours_there_Å": "O 1.97, O 2.02, O 2.04, O 2.23, O 2.23, O 2.37, Al 2.70", "guest_moves_Å": 2.8, "film's_largest_move_Å": 0.9}, {"top_eV": 2.2, "neighbours_at_the_top_Å": "O 1.84, O 2.10, O 2.10, O 2.15, O 2.27, O 2.60, Al 2.68", "next_site_eV": 1.47, "neighbours_there_Å": "N 2.00, O 2.11, O 2.12, O 2.23, O 2.54, O 2.87", "guest_moves_Å": 4.2, "film's_largest_move_Å": 1.2, "lesser_sites_passed": 6}, {"top_eV": 2.93, "neighbours_at_the_top_Å": "O 1.99, O 2.04, O 2.07, O 2.14, O 2.18, O 2.50", "next_site_eV": 2.73, "neighbours_there_Å": "O 1.96, O 2.05, O 2.06, O 2.09, O 2.26, O 2.57", "guest_moves_Å": 1.6, "film's_largest_move_Å": 1.2, "lesser_sites_passed": 1}, {"top_eV": 3.0, "neighbours_at_the_top_Å": "O 1.95, O 1.98, O 2.00, O 2.00, N 2.85", "next_site_eV": 2.5, "neighbours_there_Å": "O 1.98, O 2.00, O 2.00, O 2.04, N 2.22", "guest_moves_Å": 1.4, "film's_largest_move_Å": 0.4}], "film's_bonds_changed_at_the_end": {"broken": {"Al–O": 8}, "made": {"Al–O": 6, "Al–N": 2}}, "lasting_change_in_the_film_eV": -0.74}}}, "doubts": ["Some of these results are doubtful; see the notes after them."], "notes_on_the_results": {"doubts": ["The search in cell 1 was still finding lower chains or sites near its end."]}, "run_times": ["further relaxations at one charge, in r²SCAN at the searches' cutoff, in our DFT code, 2 runs (113 atoms): 80 to 111 s each on one H100.", "a stretch of the search for hops, in r²SCAN at the searches' cutoff, in our DFT code, 5 runs (113 atoms): 507 to 1,229 s each on one H100.", "searches for saddles and their ends with a learned potential, and not DFT, 4 runs (113 atoms): 770 to 877 s each on one shared H100.", "saddles from proposed paths, in r²SCAN at the searches' cutoff, in our DFT code, 2 runs (113 atoms): 314 to 415 s each on one H100.", "bands that could complete a lower chain, in r²SCAN at the searches' cutoff, in our DFT code, 3 runs (113 atoms): 67 to 90 s each on one H100.", "single points in r²SCAN, with the search for lower states, in our DFT code, 8 runs (112 to 113 atoms): 76 to 1,791 s each on 8 vCPUs (AMD EPYC 9755).", "single points in r²SCAN, then r²SCAN+rVV10, then PBEsol, with the search for lower states, in our DFT code, 5 runs (113 atoms): 280 to 622 s each on 8 vCPUs (AMD EPYC 9755).", "single points in HSE06, then DD-PBE0, with the search for lower states, in our DFT code, 5 runs (113 atoms): 31 to 98 s each on one H100.", "relaxations of the film with the guest taken out, in r²SCAN at the searches' cutoff, in our DFT code, 2 runs (112 atoms): 338 to 366 s each on 4 vCPUs (AMD EPYC 9755)."]}